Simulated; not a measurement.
{"material": "amorphous Ge₄₈Te₃₄Se₁₈", "family": "selector and phase-change alloys", "design": {"base": "Ge", "second": "Te", "second_percent": 34, "third": "Se", "third_percent": 18, "fourth": null, "fourth_percent": 0}, "nominal_atomic_percent": {"Ge": 48.0, "Se": 18.0, "Te": 34.0}, "method": "A learned potential (a NEP) cooled 6 melts of about 100 atoms (starting temperature 1200 K) at 0.7 to 2.1 K/ps, under 0.3 GPa, and another, PET-MAD, annealed them. r²SCAN+rVV10 then relaxed each glass's atoms and volume at 0 K. The melts were cooled under a load, which was chosen to bring six trial glasses near their measured densities. So fast a quench leaves more disorder than a real glass has, and the composition may really crystallise or unmix. The cells were relaxed in r²SCAN+rVV10 at one k-point, without spin, first by VASP and then more tightly by our DFT code, which moved a cell's atoms by up to 0.72 Å. The density, the neighbours, the spectrum and HSE06's levels are our DFT code's, of the cells as it left them. The moduli, the formation energy and any dielectric constant are VASP's, of the cells as VASP had left them. A cell counts as relaxed if no force is over 0.15 eV/Å. A learned potential proposes how the ions follow a strain or a field, and directions in which it slides are pinned. That can leave one cell's modulus a fifth too high. The moduli are Voigt's averages, an upper bound. Neighbours are counted within 0.4 Å of the sum of their covalent radii but not across four-membered rings, and their means are over the atoms. The mean bond length averages each kind of bond's median. The formation energy is from the elements' crystals and molecules, whose runs had their own cutoff and k-meshes, with no correction. The electrons' responses are plain r²SCAN's. The spectrum is our DFT code's, of independent electrons on a 2×2×2 mesh, with the empty bands raised by HSE06's shift. Tauc's line is fitted where α is 100,000 to 400,000 per cm. The index is at 1550 nm, from that spectrum alone. The index leaves out the defects' absorption, below the Tauc gap or under 0.25 eV in r²SCAN. A nearly gapless cell's index can be a fifth from the others'.", "check_against_measurements": {"summary": "Against measurements on chalcogenide films and glasses, this method's mean error, and its root-mean-square error in a change, were: density 3% low and 4% (32 cases, and 1 with no value); Young's modulus 14% low and 20% (32 cases); index 7% high and 11% (18 cases); dielectric constant κ 4% high and 24% (8 cases, and 2 with no value); Tauc gap 22% low and 29% (27 cases). Over amorphous materials of all sorts, they were 1% high and 2% for 50 bond lengths, and 1% high and 13% for 53 coordination numbers. Between like materials the Tauc gap did no better than predicting no change. There were too few cases to judge dielectric constant κ. No formation energy or thermal conductivity was compared. The check didn't have our DFT code's relaxation, spectra and levels, so the errors with those are untested.", "properties": {"density": {"bar": "met", "least_change_taken_as_resolved": "10%"}, "Young's modulus": {"bar": "missed, with an error in a change of 20%, against a bar of 13% and 44% for predicting no change", "least_change_taken_as_resolved": "22%"}, "refractive index": {"bar": "missed, with an error in a change of 11%, against a bar of 3.5% and 22% for predicting no change", "least_change_taken_as_resolved": "13%"}, "mean bond length": {"bar": "missed, with an error in a change of 2.7% among films, against a bar of 2% and 22% for predicting no change", "least_change_taken_as_resolved": "4%"}, "mean coordination number": {"bar": "missed, with an error in a change of 13% (15% among films), against a bar of 10% and 69% for predicting no change", "least_change_taken_as_resolved": "17%"}}, "failed": {"Tauc gap, between like materials": "an error in a change of 29%, against a bar of 9% and 24% for predicting no change"}}, "density_g_per_cm3": {"mean": 5.259, "standard_error": 0.038, "cells": 6}, "youngs_modulus_gpa": null, "refractive_index": {"mean": 4.305, "standard_error": 0.058, "cells": 6}, "tauc_gap_ev": {"mean": 0.555, "standard_error": 0.046, "cells": 6}, "mean_coordination": {"mean": 2.953, "standard_error": 0.018, "cells": 6}, "mean_bond_length_angstrom": {"mean": 2.629, "standard_error": 0.011, "cells": 6}, "formation_energy_ev_per_atom": {"mean": -0.004, "standard_error": 0.001, "cells": 6}, "reuss_lower_bound_on_youngs_modulus_gpa": null, "neighbours": {"Ge": {"Ge": {"number": 0.799, "median_distance_angstrom": 2.547}, "Se": {"number": 0.882, "median_distance_angstrom": 2.475}, "Te": {"number": 1.792, "median_distance_angstrom": 2.723}}, "Se": {"Ge": {"number": 2.352, "median_distance_angstrom": 2.475}}, "Te": {"Ge": {"number": 2.529, "median_distance_angstrom": 2.723}}}, "spectrum": {"note": "Near and below the gap it includes the defect states that so fast a quench leaves. There one cell's transition can dominate, and so coarse a mesh can exaggerate it. Points that those lowest transitions dominate are left out.", "photon_energy_ev": [0.1, 1.1, 1.6, 2.1, 2.6, 3.1, 3.6], "epsilon_2": [0.0, 6.86, 9.319, 11.782, 13.499, 15.007, 15.197]}, "each_cells_hse06_gap_between_levels_at_gamma_ev": null, "hse06_shift_of_the_spectrum_ev": 0.277, "each_cells_refractive_index": [4.46, 4.308, 4.426, 4.378, 4.181, 4.119], "notes_on_the_results": {"why_null": "Values of each_cells_hse06_gap_between_levels_at_gamma_ev, youngs_modulus_gpa and reuss_lower_bound_on_youngs_modulus_gpa that aren't known to be sound are left out.", "remarks": ["1 of the 6 melts showed Bragg peaks at first, and ended amorphous only when cooled again, faster.", "Cell 1 gave no response to a field. The electrons didn't reach self-consistency.", "Cell 2 gave no response to a field. As VASP had left it, its Born charges missed their sum rule by over 0.1 e an atom, as a stalled run's can, and it is left out.", "Cell 3 gave no response to a field. As VASP had left it, its gap in r²SCAN is under 0.25 eV, which is too narrow for a finite field.", "Cell 4 gave no response to a field. As VASP had left it, its gap in r²SCAN is under 0.25 eV, which is too narrow for a finite field.", "HSE06's highest filled and lowest empty levels at Γ may be a defect's.", "HSE06's shift is how much further apart it puts the six levels on each side of the gap, on average, than r²SCAN does.", "Tauc's line is fitted to the cells' mean r²SCAN spectrum of independent electrons, raised by HSE06's shift, where α is 100,000 to 400,000 cm⁻¹.", "The cells that have a spectrum have a mean density of 5.259 g/cm³.", "These cells' mean spectrum absorbs at the index's wavelength (α is about 40,000 cm⁻¹), so that figure is the real part."]}, "run_times": ["melt and quench on a learned NEP in LAMMPS, and an anneal on PET-MAD-S 1.6, 6 runs (100 atoms): 1,032 to 2,513 s each on 4 vCPUs (AMD EPYC).", "r²SCAN+rVV10 relaxation in our DFT code, 6 runs (100 atoms): 74 to 270 s each on 8 vCPUs (AMD EPYC, Intel Xeon).", "r²SCAN optical spectrum and HSE06 levels in our DFT code, 6 runs (100 atoms): 125 to 260 s each on 16 vCPUs (AMD EPYC, Intel Xeon)."]}